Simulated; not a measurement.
{"formula": "InAs", "space_group": "F-43m", "property": "the elastic constants, and the bulk, shear and Young's moduli", "method": {"name": "small strains, starting from the crystal as relaxed in AM05", "program": "VASP 6.6.1", "run_in": "AM05", "as_run": ["VASP strained the relaxed crystal, in AM05."], "in_general": "The cell is strained slightly along each independent direction, its atoms are relaxed, and the elastic constants are read from the stresses, in the ground state's own method and magnetic order. The moduli are Hill's means for a dense polycrystal at 0 K. They say how a perfect crystal gives at first, and nothing of when it yields or breaks. Our DFT code, VASP or ABINIT gives the forces and stresses, and our own scripts fit the constants to them. Outside our DFT code they also relax the atoms, and they correct VASP's stress for its cutoff."}, "notes": ["VASP strained the relaxed crystal, in AM05."], "structure": {"cell": {"a": 6.1}, "sites": [["In", "4a", 0, 0, 0], ["As", "4c", 0.25, 0.25, 0.25]], "relaxed_in": "AM05", "starting_structure": "a measured one from the Crystallography Open Database"}, "values": {"bulk_modulus_in_GPa": 53, "shear_modulus_in_GPa": 27, "Young's_modulus_in_GPa": 70}, "notes_on_the_results": {"notes": ["Elastic constants in GPa (atoms relaxed under strains of about 2%): C₁₁ = 77.3, C₁₂ = 41.5, C₄₄ = 36.2.", "A polycrystal, by Hill's mean: bulk modulus 53.4 GPa, shear modulus 27.3 GPa, Young's modulus 70.0 GPa, Poisson's ratio 0.28."]}, "run_times": {"this_calculation": ["The learned potential PET-OMat, finite-difference Hessian to precondition DFT's relaxation, 2 runs (2 atoms): 13 s each on 4 vCPUs (AMD EPYC).", "VASP, AM05 relaxation in a fixed cell for the elastic constants, 2 runs (2 atoms, 19×19×19 k-mesh, 3 steps): 3.9 to 5.2 min each on 16 vCPUs (AMD EPYC).", "Together these used 2.5 vCPU-hours."]}}